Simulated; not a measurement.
{"formula": "Al", "space_group": "P6_3/mmc", "property": "surface energy and work function", "of": {"face": "(0 0 0 1)", "termination": "Al, with Al at 2.33 Å beneath it as cut"}, "method": {"name": "r²SCAN on a slab", "program": "dft", "known_error": "In our r²SCAN tests, work functions were 0.2 eV too low on average and up to 0.7 (37 faces of 16 crystals), and five elements' mean surface energies within 21% of measurement; compounds' are untested."}, "notes": ["The surface stress is rough: in our test on one face of a metal, it went from 0.8 to 1.9 N/m with the mesh and the thickness.", "The cut breaks 43.6 Al–Al (2.84 Å) bonds per nm², for the two new faces together.", "The slab is bare and stoichiometric. A learned potential (PET-OMat) chose its cut and starting positions, from which r²SCAN relaxed it. A reconstruction may have been missed, and no other thickness was tried."], "caution": "Some of these results are doubtful; see the notes after them.", "structure": {"cell": {"a": 2.818, "c": 4.658}, "sites": [["Al", "2c", "1/3", "2/3", 0.25]], "relaxed_in": "r²SCAN", "starting_structure": "a calculated one from the Materials Cloud three-dimensional crystals database, as copied in the data set Massive Atomic Diversity", "slab": {"atoms": 6, "thickness_A": 14.0, "surface_cell": {"a": 2.82, "b": 2.82, "gamma": 120.0}}}, "values": {"surface_energy_J_per_m2": 0.84, "work_function_eV": 4.05, "tensile_surface_stress_averaged_over_directions_N_per_m": 1.7, "outer_atoms_move_out_from_slab_middle_A": {"Al": 0.07}}, "measured": ["Measured on Al (Fm-3m): mean surface energy 1.14 J/m² (in ultra high vacuum or helium).", "Measured on Al (fcc, Fm-3m): mean surface energy 1.169 J/m² (polycrystal, ultrasonic measurement).", "Measured on Al (α-Al, fcc, Fm-3m): work function 4.28 eV.", "Measured on Al (fcc, Fm-3m): work function 4.2 eV (photoelectric).", "Measured on Al (Fm-3m): work function 4.2 eV (approximate)."], "ground_state": {"method": "r²SCAN", "program": "dft", "energy_above_hull_meV_per_atom": 39, "magnetic_order": "none"}, "notes_on_the_results": {"notes": ["The final run, on a finer mesh than the relaxation's, leaves forces of up to 0.10 eV/Å, so the moves are rough.", "The remaining notes are on the crystal's structure and ground state.", "Another structure of this formula, a measured one (COD 9012002) in space group Fm-3m, lies 38 meV per atom below the crystal."]}, "run_times": {"this_property": ["The learned potential PET-OMat, screening and relaxations of candidate slabs, 3 runs (at most 112 atoms): from 18 s (1 face) to 65 s (12 faces) on 16 vCPUs, summing to 1.7 min.", "r²SCAN relaxation in a fixed cell (6 atoms, 169 k-points, cell with vacuum, 3 steps): 8 s on 4 vCPUs (AMD EPYC).", "r²SCAN relaxation in a fixed cell, 2 runs (14 atoms, cell with vacuum, 3 steps): 14 s (104 k-points) and 15 s (91 k-points) on 16 vCPUs (AMD EPYC).", "r²SCAN single point, 4 runs: from 2 s (2 atoms, 5,600 k-points) to 14 s (2 atoms, 6,000 k-points) on 4 vCPUs (AMD EPYC), summing to 31 s.", "r²SCAN single point, 2 runs (14 atoms, cell with vacuum): 6 s (240 k-points) and 10 s (200 k-points) on 16 vCPUs (AMD EPYC).", "Together these used 42 vCPU-minutes.", "These runs were for 3 cuts of its faces together."]}}